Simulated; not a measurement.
{"formula": "DyPdBi", "space_group": "F-43m", "property": "lattice thermal conductivity", "of": {"temperature_K": 600}, "method": {"name": "the phonons' Boltzmann equation with three-phonon, four-phonon and isotope scattering but none by electrons, and wave-like tunnelling between branches, on forces from r²SCAN", "program": "Our DFT code, phono3py 4.13 and FourPhonon 1.3, with our own scripts for the force constants", "known_error": "In our test of r²SCAN near 300 K on 44 crystals that are bonded in three dimensions, it lay typically 13% above single crystals' measured values and 50% above polycrystals', and one in ten was off by a factor of 2. None of those was a metal or a magnet, or held hydrogen."}, "notes": ["The crystal is taken as perfectly ordered, and any mixing of its elements on one kind of site, as in a solid solution, would usually lower the conductivity, and greatly if their masses differ widely.", "The conductivity is a mean over directions, for the perfect lattice as it is at 0 K, whether or not that survives to this temperature.", "The force constants were fitted to the forces in 78 randomly displaced supercells, without the long-range forces of Born charges, which need a gap.", "In r²SCAN the crystal has no gap, or one of under 0.1 eV. Heat that electrons carry, which is most of a good metal's, is left out, and so is their scattering of phonons. In our test, InAs, InSb and black phosphorus, whose calculated gaps are under 0.1 eV, came within 13% of their measured conductivities. Cu, TiC and θ-TaN came within 15% of the lattice's part in published calculations that have that scattering, but W was 4 times as high. Al was about 2 to 3.5 times as high as published even without it. TiN, HfN, TaC and NbC, which were checked for their high values, were 4 to 9 times as high as published lattice parts.", "The strongest bonds set the cubic forces' share, which says little of a loosely held atom.", "The carriers' medians are weighted by the heat that each mode carries, and that of the free path needn't be the product of the other two. These medians follow whichever modes still carry the heat, so more scattering can raise them.", "Branches are counted from the lowest at each wavevector.", "The phonons' mesh has 4,913 wavevectors, and a listed mode's share of the heat is that of all its equivalent wavevectors together. The modes nearest Γ also stand for the longer waves that the mesh misses, so their shares, and those of the lowest frequencies, depend on the mesh.", "Tunnelling between branches is in the conductivity, and is left out of the shares of the heat and of the medians.", "The grains' walls are taken to scatter every phonon.", "The 4f levels of Dy, which scatter phonons and hold heat in a real crystal, are left out.", "The heat capacity and the diffusivity too are the vibrations' alone.", "The supercells' electrons are smeared by 0.2 eV, which weakens any anomaly that comes from the Fermi surface.", "Wavevectors q are in the reciprocal axes of the conventional cell.", "The vibrations are calculated without spin–orbit coupling, which can shift them with such heavy atoms.", "Our tests of these vibrations against measurement had no crystal with a partly filled 4f shell in the core.", "The remaining notes are on the crystal's structure and ground state.", "Dy is calculated as trivalent, with its 4f electrons held in the core, so their moment and levels are left out. Its PAW file is pslibrary's, regenerated with an added f projector that was set by agreement with VASP.", "Without spin–orbit coupling, the gap in r²SCAN of a compound of Pb, Bi or Po can be far wider than the real one, as it is in PbTe and Bi₂Te₃.", "The ground state's values with spin–orbit coupling are our DFT code's without it, plus the changes that VASP finds in r²SCAN, since our DFT code can't add it with our PAW files that hold 4f electrons in the core."], "structure": {"cell": {"a": 6.668}, "sites": [["Dy", "4a", 0, 0, 0], ["Pd", "4c", 0.25, 0.25, 0.25], ["Bi", "4b", 0.5, 0.5, 0.5]], "relaxed_in": "r²SCAN", "starting_structure": "a calculated one from the Materials Project"}, "values": {"conductivity_W_per_m_K": 3.3, "isotopically_pure_conductivity_W_per_m_K": 3.3, "conductivity_in_100_nm_grains_W_per_m_K": 2.4, "frequency_below_which_heat_is_carried_in_100_nm_grains_cm-1": {"50%": 62, "90%": 112}, "percent_of_heat_by_the_lowest_three_branches_in_100_nm_grains": 79, "lattice_thermal_diffusivity_mm2_per_s": 2.0, "isochoric_heat_capacity_MJ_per_m3_K": 1.67, "heat_carriers": {"median_free_path_nm": 17, "median_speed_km_per_s": 1.9, "median_lifetime_ps": 6.4, "percent_of_heat_capacity_that_carries_half_the_heat": 2.3}, "frequency_below_which_heat_is_carried_cm-1": {"50%": 51, "90%": 106}, "percent_of_heat_by_frequency_cm-1": {"0 to 20": 21, "20 to 40": 20, "40 to 60": 18, "60 to 80": 16, "80 to 100": 13, "100 to 120": 9, "over 120": 4}, "percent_of_heat_by_branch": {"1": 24, "2": 24, "3": 35, "4": 5, "5": 3, "6": 7, "7 to 9": 1}, "modes_that_carry_the_most_heat": [{"branch": 3, "at": "q = (1/17, 1/17, 1/17)", "equivalent_wavevectors": 8, "frequency_cm-1": 19, "speed_km_per_s": 3.7, "lifetime_ps": 73, "percent_of_heat": 4.9}, {"branch": 3, "at": "q = (2/17, 0, 0)", "equivalent_wavevectors": 6, "frequency_cm-1": 21, "speed_km_per_s": 3.6, "lifetime_ps": 76, "percent_of_heat": 3.4}, {"branch": 1, "at": "q = (2/17, 0, 0)", "equivalent_wavevectors": 6, "frequency_cm-1": 12, "speed_km_per_s": 2.0, "lifetime_ps": 240, "percent_of_heat": 3.4}, {"branch": 2, "at": "q = (2/17, 0, 0)", "equivalent_wavevectors": 6, "frequency_cm-1": 12, "speed_km_per_s": 2.0, "lifetime_ps": 240, "percent_of_heat": 3.4}, {"branch": 3, "at": "q = (3/17, 1/17, 1/17)", "equivalent_wavevectors": 24, "frequency_cm-1": 35, "speed_km_per_s": 3.5, "lifetime_ps": 19, "percent_of_heat": 2.5}, {"branch": 3, "at": "q = (2/17, 2/17, 0)", "equivalent_wavevectors": 12, "frequency_cm-1": 30, "speed_km_per_s": 3.5, "lifetime_ps": 29, "percent_of_heat": 2.2}, {"branch": 1, "at": "q = (1/17, 1/17, 1/17)", "equivalent_wavevectors": 8, "frequency_cm-1": 10, "speed_km_per_s": 1.9, "lifetime_ps": 98, "percent_of_heat": 1.8}, {"branch": 2, "at": "q = (1/17, 1/17, 1/17)", "equivalent_wavevectors": 8, "frequency_cm-1": 10, "speed_km_per_s": 1.9, "lifetime_ps": 98, "percent_of_heat": 1.8}], "heat_capacity_weighted_anharmonic_linewidth_percent_of_frequency": 1.9, "cubic_forces_at_classical_thermal_displacements_percent_of_harmonic": 24, "four_phonon_percent_of_heat_carrying_phonons_scattering": 13, "tunnelling_percent_of_conductivity": 2}, "ground_state": {"method": "r²SCAN", "program": "our DFT code", "energy_above_hull_meV_per_atom": 0, "magnetic_order_without_4f_moments": "none"}, "repeats": [{"of": "the phonons' Boltzmann equation", "report": ["Lattice thermal conductivity at 600 K: 3.27 W/(m K), as a mean over directions. phono3py solved the phonons' Boltzmann equation with three-phonon and isotope scattering, and FourPhonon's rates of four-phonon scattering. The force constants were fitted to the forces of VASP's r²SCAN in 78 randomly displaced supercells, without the long-range forces of Born charges, which need a gap. VASP repeated the displaced supercells, on our DFT code's structure, and its restoring forces differ by 0.3%. The whole fit was made again, to its forces alone.", "In r²SCAN the crystal has no gap, or one of under 0.1 eV. Heat that electrons carry, which is most of a good metal's, is left out, and so is their scattering of phonons. In our test, InAs, InSb and black phosphorus, whose calculated gaps are under 0.1 eV, came within 13% of their measured conductivities. Cu, TiC and θ-TaN came within 15% of the lattice's part in published calculations that have that scattering, but W was 4 times as high. Al was about 2 to 3.5 times as high as published even without it. TiN, HfN, TaC and NbC, which were checked for their high values, were 4 to 9 times as high as published lattice parts.", "The heat capacity is 1.67 MJ/(m³ K). In displacements as large as classical thermal motion's, the cubic forces are 24% of the harmonic ones. The strongest bonds set that figure, which says little of a loosely held atom. Over all the modes, most of which carry little heat, the phonons' widths are on average 2.0% of their frequencies. Four-phonon collisions make 14% of the scattering of those that carry the heat.", "Half of the heat is carried by phonons below 51 cm⁻¹, and nine tenths below 105, in a spectrum that reaches 147. Half is carried by free paths of over 17 nm, in modes that hold 2.3% of the heat capacity. Half is carried by phonons that are faster than 1.9 km/s, and half by those that live longer than 6.3 ps. These medians follow whichever modes still carry the heat, so more scattering can raise them.", "It would be 22% higher without four-phonon scattering, the same with one isotope of each element, and 3% lower by relaxation times, which treat every collision as resisting the flow. Tunnelling between modes gives 2% of it, or 0.06 W/(m K), which is left out of the shares of the heat above. Our own correction for the longest sound waves, which phono3py's mesh samples poorly, gives 9% of it. In grains of 100 nm, whose walls scatter every phonon, it is 2.36 W/(m K), or 72% as much.", "The 4f levels of Dy, which scatter phonons in a real crystal, are left out.", "The f projector that our DFT code uses for Dy was set by agreement with VASP, so the two codes aren't wholly independent here.", "Any Born charges are our DFT code's, and the same programs solved the Boltzmann equation for both."], "run_times": {"this_calculation": ["phono3py and FourPhonon, phonon Boltzmann transport with three-phonon scattering and randomly sampled four-phonon processes, after a fit of force constants to given forces (3 atoms, 4,913 three-phonon q-points): 76 s on 16 vCPUs (Intel Xeon)."]}}], "notes_on_the_results": {"notes": ["The conductivity would be 21% higher without four-phonon scattering, and 3% lower in the relaxation-time approximation.", "Our own correction for the longest sound waves, which phono3py's mesh samples poorly, gives 9% of the conductivity.", "By the fitted force constants, the lowest optical mode at Γ is 118 cm⁻¹, with 52% of its kinetic energy on Bi and 44% on Dy; and the lowest mode of the waves that double the cell, at L, is 63 cm⁻¹, moving the atoms mostly across the wavevector, with 37% of its kinetic energy on Bi, 35% on Pd and 28% on Dy. A mode can be low because its atoms are heavy, so these shares needn't show which atom is held most loosely.", "A separate calculation of its harmonic spectrum, by frozen waves, found no imaginary mode at its own wavevectors."]}, "run_times": {"this_property": ["Our DFT code, r²SCAN single point, 76 runs: from 15 s (24 atoms, 3×3×3 k-mesh) to 58 s (30 atoms, 80 k-points) on 16 vCPUs (AMD EPYC), summing to 31 min.", "Our DFT code, r²SCAN single point, 6 runs (18 atoms, 36 k-points): 33 to 44 s each on 4 vCPUs (AMD EPYC), summing to 3.8 min.", "phono3py and FourPhonon, phonon Boltzmann transport with three-phonon scattering and randomly sampled four-phonon processes, after a fit of force constants to given forces (3 atoms, 4,913 three-phonon q-points): 79 s on 16 vCPUs (AMD EPYC)."]}}